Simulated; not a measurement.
{"fragment": "OH", "formula": "HO", "covered_by": "(Cp)*, 4 in the cell, or 2.3 a nm²", "abbreviations": {"Cp": "cyclopentadienyl, C5H5"}, "face": "Mo(110)", "about": "Part of a network of reactions for the thermal atomic layer deposition of Mo on itself. The slab was cut from the crystal at rev-vdW-DF2's lattice (a = 3.149 Å), and is 6.7 Å thick, with its lowest 50% of atoms held. In rev-vdW-DF2's tests of this slab with Cl, CO and an adatom, a finer k-mesh than the energies' moved an energy of adsorption by up to 0.03 eV (1.5%), a wider cell (where the site was the same) by 0.02 eV (0.8%), and more held layers by 0.02 eV (0.9%), where the percentages are of those energies' mean size. ", "method": "Plane-wave PAW DFT in our DFT code. rev-vdW-DF2 made the structures and vibrations, from starts that learned potentials proposed, and r²SCAN+rVV10, optB88-vdW and RPBE are single points on those structures. optB88-vdW is close kin to rev-vdW-DF2, so their agreement shows little. RPBE has no dispersion, so it binds large fragments too weakly, to the slab and to each other. A star marks what is adsorbed. Energies are electronic, with no zero-point energy unless they say so. PET-MAD ran with D3 dispersion. The slab is Mo100, with its lowest 50 atoms held, in a cell of 1.75 nm² by 22.5 Å, with a dipole correction. Its k-mesh is 2×2 shifted for structures and 3×3 for energies, which are extrapolated from a Gaussian smearing of 0.2 eV. Each energy had a search for lower electronic states. rev-vdW-DF2's also tested for a magnet, and the other methods have spin only where it found one. In a bond or a structure the slab's atoms are marked (s) and the layer's (l), and z is from the slab's highest atom under the layer alone. Atoms count as bonded within 1.22 times the sum of their covalent radii plus 0.1 Å, and hollows of different stacking aren't told apart. Wavenumbers are with the slab held still, so by the reduced mass the stretch of a bond to one of its atoms is too low, by up to about half where that atom is much the lighter. The layer is held still too, so the stretch of a heavy atom's bond to one of its light atoms can be several times too low. The layer's copies are spectators, and whatever the equation names is added to them. Every structure has that same count, which stay whole on the slab but are arranged anew, and its energy is taken against the layer alone, as its own search arranged it, which needn't be the lowest way. What is added can squeeze the spectators into the rest of a small cell, which can cost more than on a wide face at this coverage. Only a metal atom that is added, bare or in a complex, may bond to spectators, and not if one of its ligands is their like. Any other bond to one counts as another species, and so as another step. Whether such a layer would form, or last at a process's temperature, isn't tested here.", "the_layer_alone_in_rev-vdW-DF2": {"copies_by_their_bonds": {"C to 1 Mo; C to 2 Mo (×4)": 4}}, "known_errors": ["Against 9 binding energies of H, O and small molecules on Ru, Rh and Ir, derived from measurements, the mean absolute error was 0.33 eV (29% of the mean size) in rev-vdW-DF2, 0.49 (43%) in r²SCAN+rVV10, 0.33 (29%) in optB88-vdW and 0.29 (25%) in RPBE. In rev-vdW-DF2, all of them were too strong. RPBE's error is mostly that of NH₃ and two alkanes, which it binds too weakly or not at all. In rev-vdW-DF2, 7 differences between them of over 0.2 eV (0.61 on average) were 25% off, and 100% had the right sign. So rev-vdW-DF2 missed our pass mark (0.2 eV and 25%, with differences under 50% off and 85% right in sign). Trends between faces are barely tested. No measured case had a halogen, a precursor or a large ligand, or was on Mo or a compound.", "That check is of clean faces. Among spectators only two values were checked, water's binding among O on Ru and CO's barrier to burning among O on Rh (with 0.44 of a layer, against the measured 0.5), and the mean absolute error was 0.18 eV (20% of the mean size) in rev-vdW-DF2, 0.33 (37%) in r²SCAN+rVV10, 0.18 (21%) in optB88-vdW and 0.27 (30%) in RPBE. These are too few for a pass.", "A lower arrangement may exist. A fragment that is no step's reactant has seldom had such a start.", "Of 161 random states and tops on covered faces, a search twice as long from another seed found one lower by over 0.1 eV for 29 (18%), by 1.12 eV at most, and only a higher one for 25. It found one for 1 of the 2 that had none.", "In 14 random cases with no spin in the narrower cells, VASP's r²SCAN+rVV10 gave the saddles' heights over their two ends within 0.008 eV of this program's on average (1.0% of their mean size), and 0.04 eV at worst."], "search": "The learned potential PET-MAD relaxed 73 starts, and then 32 changes to the lowest. Some were set aside, as a spectator broke up (4 starts); it bonded to a spectator (1 start). Another learned potential relaxed the lowest again. DFT relaxed 4 of the proposed structures.", "reaction": "H2O(g) → OH* + 0.5 H2(g)", "its_energy_eV": {"covered": {"rev-vdW-DF2": -1.27, "r²SCAN+rVV10": -1.38, "optB88-vdW": -1.36, "RPBE": -0.6, "range": "0.78 eV, 68% of their mean size (0.11 eV without RPBE)", "signs": "agree"}, "clean": {"rev-vdW-DF2": -1.41, "r²SCAN+rVV10": -1.56, "optB88-vdW": -1.47, "RPBE": -0.88}}, "rise_from_the_clean_face_eV": {"rev-vdW-DF2": 0.14, "r²SCAN+rVV10": 0.18, "optB88-vdW": 0.11, "RPBE": 0.28, "range": "0.17 eV, 96% of their mean size (0.07 eV without RPBE)", "signs": "agree"}, "in_rev-vdW-DF2": {"bonded": "O to 3 Mo", "bonded_on_the_clean_face": "O to 3 Mo", "bonds_to_the_slab_Å": {"O1–Mo(s)": [2.15, 2.27, 2.27]}, "own_bonds_Å": {"O1–H2": 0.97}, "bader_charge_e": -0.66, "bader_charges_e": {"O1": -1.22, "H2": 0.55}, "work_function_eV": {"the_layer_alone": 3.47, "with_it": 3.42}, "wavenumbers_cm-1": "215 255 382 492 531 3597", "to_the_nearest_spectators_Å": ["H2–H(l) 2.67", "O1–H(l) 3.41", "H2–H(l) 3.76"], "structure_Å": "O1 0.00 0.00 1.35; H2 0.08 -0.08 2.32; Mo(s) -1.55 -0.80 -0.10; Mo(s) 1.28 -0.91 -0.12; Mo(s) 0.25 1.70 -0.12; H(l) 2.51 0.96 2.70; H(l) -1.87 2.63 2.45; H(l) 2.83 -2.64 2.45"}, "notes": ["Some of the clean face's values are from a cell of another width."], "run_times": ["a search for a fragment's layers with the learned potential PET-MAD (190 atoms): 2,971 s on 16 vCPUs (AMD EPYC).", "anneals by molecular dynamics, and relaxations with a learned potential, and not DFT (140 atoms): 164 s on one shared H100.", "relaxations with a learned potential, and not DFT, 2 runs (140 to 142 atoms): 1 to 2 s each on one shared H100.", "rev-vdW-DF2 relaxation of a slab in our DFT code, 8 runs (140 to 142 atoms): 162 to 511 s each on 16 vCPUs (AMD EPYC).", "rev-vdW-DF2 single point on a slab in our DFT code, with a search for lower electronic states, 5 runs (140 to 142 atoms): 57 to 977 s each on 16 vCPUs (AMD EPYC, Intel Xeon).", "a search for a fragment's poses with the learned potential PET-MAD (102 atoms): 209 s on 16 vCPUs (Intel Xeon).", "a search for a fragment's poses among spectators with the learned potential PET-MAD (142 atoms): 373 s on 16 vCPUs (Intel Xeon).", "r²SCAN+rVV10 single point on a slab in our DFT code, with a search for lower electronic states, 2 runs (140 to 142 atoms): 298 to 674 s each on 16 vCPUs (AMD EPYC, Intel Xeon).", "optB88-vdW single point on a slab in our DFT code, with a search for lower electronic states, 2 runs (140 to 142 atoms): 139 to 194 s each on 16 vCPUs (AMD EPYC, Intel Xeon).", "RPBE single point on a slab in our DFT code, with a search for lower electronic states, 2 runs (140 to 142 atoms): 93 to 128 s each on 16 vCPUs (AMD EPYC).", "rev-vdW-DF2 force constants of an adsorbate by finite differences in our DFT code (142 atoms): 410 s on 16 vCPUs (AMD EPYC)."]}